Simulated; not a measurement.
{"formula": "Ca2Pt2Au", "space_group": "C2/c", "property": "orbital make-up of the electronic states", "method": {"name": "r²SCAN, with Löwdin's projections of the states", "program": "our DFT code", "known_error": "In our tests on 61 crystals, our DFT code and VASP agreed within 0.05 eV on a centre and 1 point on a share nine times in ten, but another choice of orbitals often changes a share by 10 to 60% of itself, and typically moves a centre by 0.1 eV, or by 0.3 for an early metal's d and 0.7 for a metal's p."}, "notes": ["Our DFT code projects the states on free atoms' orbitals, made orthogonal by Löwdin's method, and our own script averages over energy, so counts and shares are approximate.", "A shell's centre is the mean energy of the middle 80% of its filled states, over all its element's atoms, and its marks are the means around their 10% and 90% points. Its count includes its share of the bonds, so a formally empty shell has one too.", "Energies are from the Fermi level, and states are counted down to −12 eV. A shell may have gaps between its marks, so its centre is a mean and needn't be a level. Weight in a distant band can pull a mark far out, and the centre too.", "Densities of states are of both spins, and are converged to about 5%, except beside narrow peaks and in dips. Those at the Fermi level are averaged over about 0.1 eV, so beside a steep edge they take in its tail.", "The empty d shell of Ca is projected on for the shares, and not for the counts.", "The d shell of Ca is wide enough to take in part of the neighbours' states, so its weight at the Fermi level can be too high.", "These states are calculated without spin–orbit coupling, which would split Au 5d and Pt 5d."], "caution": "Some of these results are doubtful; see the notes after them.", "structure": {"cell": {"a": 9.715, "b": 5.511, "c": 8.272, "beta": 106.23}, "sites": [["Ca", "8f", 0.1511, 0.1432, 0.1517], ["Pt", "8f", 0.1323, 0.364, 0.5041], ["Au", "4e", 0, 0.6849, 0.25]], "relaxed_in": "r²SCAN", "starting_structure": "a calculated one from the Alexandria database"}, "values": {"filled_shells": {"Pt 5d": {"electrons_per_atom": 9.4, "centre_eV": -2.84, "lower_mark_eV": -4.8, "upper_mark_eV": -1.3}, "Au 5d": {"electrons_per_atom": 9.8, "centre_eV": -4.59, "lower_mark_eV": -5.5, "upper_mark_eV": -2.3}}, "states_at_the_fermi_level_per_eV_per_atom": 0.26, "mean_states_per_eV_per_atom_in_ranges_from_the_fermi_level": {"−1.5 to 0 eV": 0.55, "−0.3 to 0 eV": 0.3, "0 to 0.3 eV": 0.3, "0 to 1.5 eV": 0.4}, "shares_at_the_fermi_level_percent": {"Pt 5d": 24, "Ca 3d": 23, "Au 5d": 5, "the rest": 48}, "states_at_the_fermi_level_per_eV_per_atom_of_its_element": {"Ca 3d": 0.15, "Pt 5d": 0.16, "Au 5d": 0.071}}, "ground_state": {"method": "r²SCAN", "program": "our DFT code", "energy_above_hull_meV_per_atom": 34, "magnetic_order": "none"}, "notes_on_the_results": {"notes": ["Within 1.5 eV of the Fermi level the density of states, per eV and atom and averaged over about 0.1 eV, is highest (1.16) at −1.35 eV. Within 1.5 eV of the Fermi level it is lowest (0.26) at the Fermi level.", "The rest of the states lies in shells that aren't named, such as most elements' outer s, or in no orbital, as between the atoms. At the Fermi level it is so large that the named shells are a poor description. Most metals' empty p shells aren't projected on, so their neighbours' counts and shares take in part of that weight."]}, "run_times": {"this_property": ["Our DFT code, r²SCAN single point with density of states, 2 runs (10 atoms, 320 k-points, 1,764-point k-mesh for the density of states): 46 to 56 s each on 16 vCPUs (AMD EPYC).", "Of these, the runs added for the analysis of the shells (methods run: r²SCAN) used 12 vCPU-minutes.", "Of these, the runs added for the analysis of the Fermi level (methods run: r²SCAN) used 15 vCPU-minutes.", "A calculation may also rest on runs that weren't added for it."]}}